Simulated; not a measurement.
{"formula": "SrY4Au5", "space_group": "P4/mmm", "property": "optical response and colour of a metal", "method": {"name": "r²SCAN", "program": "dft", "known_error": "In our tests on 21 metals, its reflectance near 633 nm missed the measured one by 4 percentage points in the median, but by 19 to 28 in copper, TiN and AuAl₂, and in an earlier test by 38 in VN."}, "notes": ["The spectrum is that of independent particles, without local fields or spin–orbit coupling. The free electrons' damping isn't calculated, but taken as 0.1 eV. The transitions between bands are smeared by 0.1 eV, and their lifetimes, which would smooth peaks and dips, are left out.", "A reflectance is a flat surface's at normal incidence, and the colour is that of its mirror reflection in daylight. They and ε are means over polarisations. The film is free-standing and has that mean ε, and the sunlight is AM1.5G. The sphere is far smaller than the wavelength, and a value for a range is a mean over photon energy. The dip is the lowest clear local minimum from 390 to 750 nm, and its place is only rough.", "r²SCAN puts the filled d bands of Au too high, so any transitions from them begin too low, in a true metal by some tenths of an eV.", "The lowest plasmon is taken as the first energy at which ε₁ rises through zero with an ε₂ under 2, or under 5 if that zero is sharp. The strongest peak of energy loss can lie far higher. Over 8 eV ε₁ often grazes zero, so the plasmon can be many eV wide, and another zero could have counted. Its energy hasn't been tested against measurement."], "values": {"unscreened_plasma_energy_of_free_electrons_eV": 4.52, "least_unscreened_plasma_energy_over_polarisations_eV": 3.06, "polarisation_of_plasmon_and_onset": "across c", "lowest_plasmon_eV": 11.9, "interband_onset_eV": null, "reflectance_percent": {"450 nm": 29, "550 nm": 41, "633 nm": 54, "650 nm": 57}, "permittivity_at_633_nm": {"ε1": -4.3, "ε2": 6.2}, "dip_in_reflectance": {"wavelength_nm": 460, "reflectance_percent": 29}, "interband_ε2": {"0.5 eV": 100, "0.75 eV": 43, "1 eV": 22, "1.25 eV": 11, "1.5 eV": 7.1, "2 eV": 5.9, "3 eV": 7.6, "5 eV": 6.2}, "plasmonic_quality_−ε1/ε2_at_633_nm": 0.7, "colour_CIELAB": {"L*": 71, "a*": 8, "b*": 15, "C*": 18}, "sunlight_absorbed_by_an_opaque_piece_percent": 37, "daylight_through_a_10_nm_film_percent": 55, "width_of_hyperbolic_range_eV": 0.0, "absorption_of_a_small_sphere_in_water_um2_per_um3": {"400 to 700 nm": 31, "700 to 1350 nm": 6.5}, "mean_interband_ε2_from_800_to_2500_nm": 31}, "structure": {"cell": {"a": 3.623, "c": 18.208}, "sites": [["Sr", "1a", 0, 0, 0], ["Y", "2g", 0, 0, 0.2069], ["Y", "2g", 0, 0, 0.403], ["Au", "1d", 0.5, 0.5, 0.5], ["Au", "2h", 0.5, 0.5, 0.1201], ["Au", "2h", 0.5, 0.5, 0.3048]], "relaxed_in": "r²SCAN", "starting_structure": "a calculated one from the Alexandria database"}, "ground_state": {"method": "r²SCAN", "program": "dft", "energy_above_hull_meV_per_atom": 45, "magnetic_order": "none"}, "notes_on_the_results": {"notes": ["The free electrons' plasma energy is 4.52 eV (5.1 across c and 3.1 along c). The plasmon is given for light polarised across c, where the crystal conducts best. That polarisation's ε₁ first rises through zero at 2.47 eV, but with an ε₂ of 5.7 that is too damped to count as a plasmon. The lowest zero that is sharp, or has little loss, is the plasmon at 11.90 eV.", "Up to 8 eV, the mean ε₂ of the transitions between bands has a local peak of 7.8 at 3.2 eV. For light polarised across c, the ε₂ of the transitions between bands is already over 1 at 0.3 eV, the lowest energy that is looked at, so no onset is given. A clear window, in which it stays under 1 just above the plasmon, is looked for only where the plasmon lies under 5 eV.", "Between 0.5 and 5 eV, a small sphere of it in water absorbs with its most prominent peak at 2.22 eV, where its cross-section for each volume is 38 μm² per μm³ and ε is −2.3 + 5.7i for the polarisation that absorbs most. By 5 eV that cross-section has risen further, to 58. The sphere's plasmon needs ε₁ near −3.5 and a small ε₂.", "From 6.27 eV to 6.38 eV, ε₁ is negative for one polarisation and positive for another. But to count as hyperbolic it has to be larger in size than ε₂ in both, and no such range is 0.05 eV wide. Within that stretch it comes nearest at 6.32 eV, where ε is 0.20 + 6.0i across c and −0.47 + 6.8i along c."]}, "run_times": {"this_property": ["r²SCAN single point with independent-particle optics (10 atoms, 288 k-points, 171 bands, k·p interpolation between the k-points): 2.4 min on 4 vCPUs (AMD EPYC)."]}}